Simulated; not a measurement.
{"formula": "Cu2HfSe3", "space_group": "P2_1/m", "property": "relaxed structure and formation energy", "method": {"name": "r²SCAN+rVV10", "program": "dft", "known_error": "On layered crystals in our tests, it missed measured formation enthalpies by 0.08 eV per atom and volumes by 1.9% on average. Its competing phases and elements may have used any of our builds. Put on one zero, their energies agreed within 0.13 meV per atom in nine of ten, but about one magnetic run in fifty ended in another state."}, "notes": ["A learned potential took the relaxation's first steps, and DFT finished it. No distortion of lower symmetry was looked for, except any that an order of spins or orbitals brings, so the crystal may be unstable against one.", "The values with spin–orbit coupling rest on a further run, with no atom moved. All the others leave it out.", "The hull is built from a list of measured and predicted phases of these elements, in the same method. Most of those were relaxed by a learned potential and then loosely by DFT, which in a few left the potential's cell as it was.", "In our tests the cohesive energies of 22 transition metals missed by 0.4 eV per atom on average, and a compound carries its elements' errors in proportion.", "A label such as Cu1 counts that element's sites, in the structure's order.", "The formation energy is relative to fcc Cu, hcp Hf and trigonal Se.", "r²SCAN+rVV10 puts Cu's and Ag's filled d levels too high, so such a compound's gap is typically 0.6 to 1.1 eV too narrow, and can close."], "caution": "Some of these results are doubtful; see the notes after them.", "values": {"formation_energy_eV_per_atom": -0.806, "energy_above_hull_meV_per_atom": 44, "cohesive_energy_eV_per_atom": 4.65, "band_gap_eV": 0.56, "gap_is_direct": false, "least_direct_gap_eV": 0.59, "density_g_per_cm3": 7.0, "volume_Å3_per_atom": 21.45, "magnetic_order": "none", "formation_energy_with_spin_orbit_eV_per_atom": -0.804, "band_gap_with_spin_orbit_eV": 0.57, "least_direct_gap_with_spin_orbit_eV": 0.59, "dimensions_of_bonding": 2, "is_polar": false, "nearest_neighbours_Å": {"Cu–Se": 2.45, "Hf–Se": 2.5}, "neighbours": {"Cu1": "4 Se (1 at 2.46, 2 at 2.47 and 1 at 2.57 Å), 2 Cu at 2.62 Å and 3 Hf (1 at 2.85 and 2 at 2.93 Å) [CuSe₄ tetrahedron, angles 96 to 118°]", "Cu2": "4 Se (2 at 2.45 and 2 at 2.47 Å), 2 Cu at 2.61 Å and 2 Hf at 2.89 Å [CuSe₄ tetrahedron, angles 100 to 116°]", "Hf": "5 Se (1 at 2.50, 2 at 2.65 and 2 at 2.77 Å) and 5 Cu (1 at 2.85, 2 at 2.89 and 2 at 2.93 Å)", "Se1": "3 Cu (2 at 2.45 and 1 at 2.47 Å) and 1 Hf at 2.50 Å", "Se2": "3 Cu (2 at 2.47 and 1 at 2.57 Å) and 2 Hf at 2.77 Å", "Se3": "2 Cu at 2.46 and 2.47 Å and 2 Hf at 2.65 Å"}, "shortest_distances_of_other_pairs_Å": {"Hf–Hf": 3.75}, "lowest_mixture_of_other_formulas": [{"formula": "HfSe2", "space_group": "P-3m1", "share_of_atoms": 0.5, "formation_energy_eV_per_atom": -1.545, "structure_is_from": "the Materials Project"}, {"formula": "Cu3Se2", "space_group": "P-42_1m", "share_of_atoms": 0.417, "formation_energy_eV_per_atom": -0.182, "structure_is_from": "the Materials Project"}, {"formula": "Cu", "share_of_atoms": 0.083}], "energy_above_that_mixture_meV_per_atom": 43}, "structure": {"cell": {"a": 7.028, "b": 3.747, "c": 9.978, "beta": 101.55}, "sites": [["Cu", "2e", 0.0574, 0.25, 0.4256], ["Cu", "2e", 0.5827, 0.25, 0.0827], ["Hf", "2e", 0.243, 0.25, 0.7073], ["Se", "2e", 0.5869, 0.25, 0.8355], ["Se", "2e", 0.7216, 0.25, 0.491], ["Se", "2e", 0.9357, 0.25, 0.1762]], "relaxed_in": "r²SCAN+rVV10", "before_relaxation": {"source": "a calculated one from the Alexandria database", "space_group": "P2_1/m", "cell": {"a": 7.579, "b": 3.782, "c": 10.469, "beta": 105.92}, "sites": [["Cu", "2e", 0.0488, 0.25, 0.4297], ["Cu", "2e", 0.5808, 0.25, 0.0839], ["Hf", "2e", 0.2438, 0.25, 0.7073], ["Se", "2e", 0.575, 0.25, 0.8416], ["Se", "2e", 0.7332, 0.25, 0.4845], ["Se", "2e", 0.9193, 0.25, 0.1853]]}}, "notes_on_the_results": {"notes": ["With a gap as narrow as this crystal's, r²SCAN+rVV10 can put the wrong valley lowest, as it does in Ge.", "Through its 4 Se, Cu1 shares edges with 2 Cu and 3 Hf, and corners with 3 Cu (Cu–Se–Cu 99 to 120°) and 2 Hf. Through its 4 Se, Cu2 shares edges with 2 Cu and 2 Hf, and corners with 3 Cu (Cu–Se–Cu 100 to 120°) and 1 Hf. Through its 5 Se, Hf shares edges with 5 Cu and 2 Hf, and corners with 3 Cu.", "The strongest bonds, judged by their lengths, form layers, and the shortest contact between those is Se–Se at 3.67 Å.", "The crystal lies 44 meV per atom above another structure of this formula, one built by analogy with a form of Cu₂HfTe₃, in space group C2/m. That structure has a formation energy of −0.849 eV per atom and 20.4 Å³ per atom, and is listed with 12 atoms in its primitive cell. On its own mesh of k-points, that structure's gap is 0.7 eV in r²SCAN+rVV10 (a full calculation, which looks between those k-points, may find it up to 1 eV narrower, or closed).", "No moments survive from a start with parallel spins.", "The band gap is indirect, from the zone-boundary point k = (0.5, 0, 0) to a point near k = (0.21, 0, −0.4). The least direct gap lies at a point near k = (0.26, 0, −0.41). Here k is in the reciprocal axes of the conventional cell."]}, "run_times": {"relaxation_and_ground_state": ["The learned potential PET-MAD, first guess at the structure, which DFT may not use (12 atoms): 17 s on 4 vCPUs (AMD EPYC).", "r²SCAN+rVV10 single point, 2 runs (12 atoms): 14 s (48 k-points) and 25 s (36 k-points, spin-polarised) on 4 vCPUs (AMD EPYC).", "r²SCAN+rVV10 single point (12 atoms, 192 k-points): 14 s on 16 vCPUs (AMD EPYC).", "r²SCAN+rVV10 relaxation, 2 runs (12 atoms): 17 s (150 k-points, 2 steps) and 19 s (70 k-points, 9 steps) on 16 vCPUs (AMD EPYC).", "r²SCAN+rVV10 single point with band energies, 3 runs (12 atoms, 100 k-points): from 6 s (bands at 44 k-points) to 25 s (bands at 150 k-points) on 16 vCPUs (AMD EPYC), summing to 42 s.", "r²SCAN+rVV10+SOC single point with band energies (12 atoms, 48 k-points, bands at 12 k-points): 24 s on 16 vCPUs (AMD EPYC).", "Together these used 35 vCPU-minutes."]}}